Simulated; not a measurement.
{"formula": "Ti9ZnIn2", "space_group": "P4/mmm", "property": "orbital make-up of the electronic states", "method": {"name": "r²SCAN, with Löwdin's projections of the states", "program": "our DFT code", "known_error": "In our tests on 61 crystals, our DFT code and VASP agreed within 0.05 eV on a centre and 1 point on a share nine times in ten, but another choice of orbitals often changes a share by 10 to 60% of itself, and typically moves a centre by 0.1 eV, or by 0.3 for an early metal's d and 0.7 for a metal's p."}, "notes": ["Our DFT code projects the states on free atoms' orbitals, made orthogonal by Löwdin's method, and our own script averages over energy, so counts and shares are approximate.", "A shell's centre is the mean energy of the middle 80% of its filled states, over all its element's atoms, and its marks are the means around their 10% and 90% points. Its count includes its share of the bonds, so a formally empty shell has one too.", "In our tests against measurement (in arXiv:1505.05245 and arXiv:2007.11150), r²SCAN put the d states of Zn and Cd 1.6 to 3.2 eV too high.", "Energies are from the Fermi level, and states are counted down to −17 eV. A shell may have gaps between its marks, so its centre is a mean and needn't be a level. Weight in a distant band can pull a mark far out, and the centre too.", "Densities of states are of both spins, and are converged to about 5%, except beside narrow peaks and in dips. Those at the Fermi level are averaged over about 0.1 eV, so beside a steep edge they take in its tail.", "The rest of the states lies in shells that aren't named, such as most elements' outer s, or in no orbital, as between the atoms. Most metals' empty p shells aren't projected on, so their neighbours' counts and shares take in part of that weight.", "These states are calculated without spin–orbit coupling, which would split In 5p.", "The remaining notes are on the crystal's structure and ground state.", "r²SCAN can give a metal moments that are too large, or that the real one lacks, and can choose the wrong order."], "values": {"filled_shells": {"Ti 3d": {"electrons_per_atom": 2.9, "centre_eV": -1.43, "lower_mark_eV": -3.2, "upper_mark_eV": -0.4}, "Zn 3d": {"electrons_per_atom": 9.9, "centre_eV": -6.98, "lower_mark_eV": -7.1, "upper_mark_eV": -6.9}, "In 5s": {"electrons_per_atom": 1.2, "centre_eV": -6.4, "lower_mark_eV": -7.6, "upper_mark_eV": -3.8}, "In 5p": {"electrons_per_atom": 2.9, "centre_eV": -2.44, "lower_mark_eV": -4.6, "upper_mark_eV": -1.0}}, "states_at_the_fermi_level_per_eV_per_atom": 0.61, "mean_states_per_eV_per_atom_in_ranges_from_the_fermi_level": {"−1.5 to 0 eV": 0.99, "−0.3 to 0 eV": 0.6, "0 to 0.3 eV": 0.7, "0 to 1.5 eV": 1.1}, "shares_at_the_fermi_level_percent": {"Ti 3d": 86, "In 5p": 5, "the rest": 8}, "states_at_the_fermi_level_per_eV_per_atom_of_its_element": {"Ti 3d": 0.7, "Zn 3d": 0.019, "In 5s": 0.013, "In 5p": 0.17}}, "structure": {"cell": {"a": 4.17, "c": 12.421}, "sites": [["Ti", "1a", 0, 0, 0], ["Ti", "2e", 0, 0.5, 0.5], ["Ti", "2g", 0, 0, 0.3269], ["Ti", "4i", 0, 0.5, 0.1563], ["Zn", "1c", 0.5, 0.5, 0], ["In", "2h", 0.5, 0.5, 0.3287]], "relaxed_in": "r²SCAN", "starting_structure": "a calculated one from the Alexandria database"}, "ground_state": {"method": "r²SCAN", "program": "our DFT code", "energy_above_hull_meV_per_atom": 18, "magnetic_order": "ferromagnetic"}, "notes_on_the_results": {"notes": ["Within 1.5 eV of the Fermi level the density of states, per eV and atom and averaged over about 0.1 eV, is highest (1.79) at +1.45 eV. Within 1.5 eV of the Fermi level it is lowest (0.56) at −0.10 eV."]}, "run_times": {"this_property": ["Our DFT code, r²SCAN single point with density of states (12 atoms, 243 k-points, 1,536-point k-mesh for the density of states, spin-polarised): 2.5 min on 16 vCPUs (AMD EPYC)."]}}